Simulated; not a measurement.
{"formula": "CeThPu2P4", "space_group": "P2/m", "property": "band gap", "method": {"name": "HSE06, without phonons or spin–orbit coupling", "program": "dft", "known_error": "In our tests HSE06 closed several narrow gaps, of up to 0.3 eV, and an optical one of 0.75 eV. A zero can also be false where the real crystal has a lower symmetry."}, "notes": ["The remaining notes are on the crystal's structure and ground state.", "r²SCAN leaves the 4f electron of trivalent Ce at the Fermi level, which can make an insulator a metal. A partly filled 4f shell has several states in r²SCAN, and a calculation can end in one that is up to 0.1 eV per atom above the lowest.", "A partly filled 5f shell has several states in r²SCAN, and a calculation can end in one that is up to 0.1 eV per atom above the lowest, with another gap and another ranking of the magnetic orders. In our tests, r²SCAN's volumes for metals with moments on plutonium ran from 6% too small to 10% too large.", "The ground state's moments on plutonium are the spins alone, without the orbital moments that spin–orbit coupling brings. The real moments on plutonium, and their order, may be quite different, and in many such metals they vanish.", "r²SCAN can choose the wrong magnetic order, or give one to a crystal that really has none."], "caution": "Some of these results are doubtful; see the notes after them.", "structure": {"cell": {"a": 7.128, "b": 4.105, "c": 7.114, "beta": 109.38}, "sites": [["Ce", "1a", 0, 0, 0], ["Th", "1f", 0, 0.5, 0.5], ["Pu", "1e", 0.5, 0.5, 0], ["Pu", "1g", 0.5, 0, 0.5], ["P", "2m", 0.2536, 0, 0.7503], ["P", "2n", 0.2554, 0.5, 0.2529]], "relaxed_in": "r²SCAN", "starting_structure": "a calculated one from the Alexandria database"}, "values": {"band_gap_eV": 0.0}, "ground_state": {"method": "r²SCAN", "program": "dft", "energy_above_hull_meV_per_atom": 0, "band_gap_eV": 0.09, "band_gap_with_spin_orbit_eV": 0.0, "magnetic_order": "antiferromagnetic"}, "notes_on_the_results": {"notes": ["HSE06's state is the lower of two that were found with the d or f orbitals filled differently, by 4 meV per atom."]}, "run_times": {"this_property": ["HSE06 single point with band energies, 2 runs (16 atoms, 18 k-points, bands at 11 k-points, spin-polarised): 34 to 48 min each on 16 vCPUs (Intel Xeon).", "PBEsol+U single point, with its SCF unconverged (16 atoms, 6 k-points, spin-polarised): 2.1 min on 4 vCPUs (AMD EPYC).", "PBEsol+U single point, 3 runs (16 atoms, 6 k-points, spin-polarised): 19 s to 2.5 min each on 4 vCPUs (AMD EPYC), summing to 3.2 min.", "PBEsol+U search for the lowest filling of the orbitals (16 atoms, 6 k-points, spin-polarised, light settings): 3.2 min on 4 vCPUs (AMD EPYC).", "HSE06 single point with band energies, with its SCF unconverged, 4 runs (16 atoms, 18 k-points, bands at 11 k-points, spin-polarised): 3.4 to 6.2 min each on 16 vCPUs (Intel Xeon), summing to 19 min.", "Together these used 28 vCPU-hours."]}}